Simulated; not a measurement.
{"formula": "KAc2US6", "space_group": "R3", "property": "effective masses", "method": {"name": "r²SCAN+rVV10 without spin–orbit coupling or phonons, as the bare bands' conductivity masses, averaged over each edge's carriers at 300 K", "program": "The DFT code and BoltzTraP2 26.3.1"}, "notes": ["A carrier's mass is the harmonic mean over directions.", "The distance to the next band is the least at one k-point, among the states within 0.1 eV of the edge.", "A density-of-states mass is that of one band with both spins which would hold as many carriers.", "The moments are held in their order, which a real crystal may have lost at 300 K. Another order, even of nearly the same energy, can halve or double a heavy mass.", "Values are capped at 50 mₑ. A heavier mass is only rough, and the interpolation's noise can make it far too light.", "In reality an actinide's 5f bands are much changed by spin–orbit coupling and by correlation, which are left out, so the figures for any edge that is made of them are only a rough guide.", "Coordinates of k are in the reciprocal axes of the conventional cell.", "The remaining notes are on the crystal's structure and ground state.", "A partly filled 5f shell has several states in r²SCAN, and a calculation can end in one that is up to 0.1 eV per atom above the lowest, with another gap and another ranking of the magnetic orders.", "The ground state's moments on uranium are the spins alone, without the orbital moments that spin–orbit coupling brings. The real moments on uranium, and their order, may be quite different, or they may vanish.", "r²SCAN puts the filled 5f levels of uranium too high and the empty ones too low, so the real gap may be much wider than r²SCAN's.", "With spin–orbit coupling a gap in r²SCAN+rVV10 is usually too narrow, so it needn't be nearer the real one than the gap without.", "r²SCAN+rVV10 can choose the wrong magnetic order, or give one to a crystal that really has none."], "caution": "Some of these results are doubtful; see the notes after them.", "structure": {"cell": {"a": 7.425, "c": 18.901}, "sites": [["K", "3a", 0, 0, 0], ["Ac", "3a", 0, 0, 0.214], ["Ac", "3a", 0, 0, 0.7282], ["U", "3a", 0, 0, 0.5191], ["S", "9b", 0.0498, 0.3428, 0.1143], ["S", "9b", 0.0681, 0.6766, 0.2745]], "relaxed_in": "r²SCAN+rVV10", "starting_structure": "a calculated one from the Alexandria database"}, "values": {"electron_mass_mₑ": 13, "electron_masses_by_direction_mₑ": {"in the ab plane": 14, "along c": 10}, "electron_density_of_states_mass_mₑ": 8.7, "effective_density_of_conduction_states_at_300_K_per_cm3": 6.5e+20, "conduction_bottom_at": "zone-boundary point k = (0, 0, 1.5)", "distance_to_the_next_conduction_band_of_its_spin_eV": 0.01, "distance_to_the_conduction_bottom_of_the_other_spin_eV": 0.46, "hole_mass_mₑ": "over 50", "hole_masses_by_direction_mₑ": {"in the ab plane": "over 50", "along c": "over 50"}, "hole_density_of_states_mass_mₑ": 24, "effective_density_of_valence_states_at_300_K_per_cm3": 3e+21, "valence_top_at": "zone-boundary point k = (0.5, 0, 0.5)", "distance_to_the_next_valence_band_of_its_spin_eV": 0.58, "distance_to_the_valence_top_of_the_other_spin_eV": 0.59}, "ground_state": {"method": "r²SCAN+rVV10", "program": "dft", "energy_above_hull_meV_per_atom": 111, "magnetic_order": "ferromagnetic", "kind_of_order_is_decided_in_this_method": false}, "notes_on_the_results": {"notes": ["The valence band comes within 0.02 eV of its top at the zone-boundary point k = (0, 0, 1.5) too.", "Holes, whose edge lies at the zone-boundary point k = (0.5, 0, 0.5): 1500 mₑ in the ab plane and 7400 along c, with a harmonic mean of 2000. Their band comes within 0.02 eV of that edge at the zone-boundary point k = (0, 0, 1.5), where the gap counts as direct. Their density-of-states mass, that of one band with both spins which would hold as many carriers as all their valleys do, is 24.3 mₑ. At the edge's own wavevector, the next band of its spin lies 0.64 eV lower. Among the states within 0.1 eV of the edge, that vertical distance falls to about 0.58 eV. The other spin's edge lies about 0.59 eV lower.", "HSE06 puts the valence top at zone-boundary point k = (0, 0.5, 1), so the holes' masses may differ from these.", "The gap of these bands, 1.44 eV, is well under HSE06's, 2.80, so their edges may be other states than the real ones, or have other shapes.", "The remaining notes are on the crystal's structure and ground state.", "The magnetic order is undecided, since the lowest states are too close to rank with confidence. The spins lie 7.4 Å or more apart and hardly couple, so they would be paramagnetic at all but the lowest temperatures."], "on_the_method": {"known_error": "We have no test on magnets or on bands as narrow as its electrons' and holes', whose masses depend strongly on the functional, and whose real carriers often hop as small polarons."}}, "run_times": {"this_property": ["r²SCAN+rVV10 single point with band energies, 5 runs (10 atoms, 128 k-points, spin-polarised): from 64 s (bands at 1 k-point) to 3.6 min (bands at 253 k-points) on 16 vCPUs (Intel Xeon), summing to 11 min.", "BoltzTraP2, band interpolation and Boltzmann transport (10 atoms, 10 bands, 253 irreducible k-points): 5 s on 4 vCPUs (AMD EPYC).", "Together these used 3.0 vCPU-hours."]}}